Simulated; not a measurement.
{"formula": "YHgTe2", "space_group": "P-1", "property": "orbital make-up of the electronic states", "method": {"name": "r²SCAN+rVV10, with Löwdin's projections of the states", "program": "our DFT code", "known_error": "In our tests on 61 crystals, our DFT code and VASP agreed within 0.05 eV on a centre and 1 point on a share nine times in ten, but another choice of orbitals often changes a share by 10 to 60% of itself, and typically moves a centre by 0.1 eV, or by 0.3 for an early metal's d and 0.7 for a metal's p."}, "notes": ["Our DFT code projects the states on free atoms' orbitals, made orthogonal by Löwdin's method, and our own script averages over energy, so counts and shares are approximate.", "A shell's centre is the mean energy of the middle 80% of its filled states, over all its element's atoms, and its marks are the means around their 10% and 90% points. Its count includes its share of the bonds, so a formally empty shell has one too.", "Energies are from the valence-band top, and states are counted down to −17 eV. A shell may have gaps between its marks, so its centre is a mean and needn't be a level. Weight in a distant band can pull a mark far out, and the centre too.", "The shares of the highest filled and the lowest empty state are means over any states that are degenerate with them. Those within 0.3 eV can differ, since a flatter band nearby can outweigh that state.", "The rest of the states lies in shells that aren't named, such as most elements' outer s, or in no orbital, as between the atoms. Most metals' empty p shells aren't projected on, so their neighbours' counts and shares take in part of that weight.", "The d shell of Y is wide enough to take in part of the neighbours' states, so its weight in the filled states can be too high.", "These states are calculated without spin–orbit coupling, which would split Hg 5d and Te 5p.", "The remaining notes are on the crystal's structure and ground state.", "Without spin–orbit coupling, a narrow gap in r²SCAN+rVV10 of a compound of Sb, Te, Hg or Tl can be too wide as well as too narrow."], "values": {"filled_shells": {"Y 4d": {"electrons_per_atom": 1.9, "centre_eV": null, "lower_mark_eV": null, "upper_mark_eV": -1.1}, "Hg 5d": {"electrons_per_atom": 9.9, "centre_eV": -6.57, "lower_mark_eV": -7.5, "upper_mark_eV": -6.1}, "Te 5s": {"electrons_per_atom": 1.8, "centre_eV": -10.71, "lower_mark_eV": -11.1, "upper_mark_eV": -8.7}, "Te 5p": {"electrons_per_atom": 4.7, "centre_eV": -2.07, "lower_mark_eV": -3.8, "upper_mark_eV": -0.7}}, "shares_within_0.3_eV_of_the_valence_band_top_percent": {"Te 5p": 88, "Y 4d": 4, "Hg 5d": 1, "the rest": 7}, "shares_within_0.3_eV_of_the_conduction_band_bottom_percent": {"Y 4d": 62, "Te 5p": 11, "Hg 5d": 1, "Te 5s": 1, "the rest": 24}, "shares_of_the_highest_filled_state_percent": {"Te 5p": 97, "Y 4d": 1, "the rest": 2}, "shares_of_the_lowest_empty_state_percent": {"Y 4d": 66, "Te 5p": 10, "Hg 5d": 1, "Te 5s": 1, "the rest": 23}}, "structure": {"cell": {"a": 4.329, "b": 6.126, "c": 10.64, "alpha": 107.48, "beta": 91.61, "gamma": 92.11}, "sites": [["Y", "2i", 0.2318, 0.1955, 0.3898], ["Hg", "2i", 0.1013, 0.6464, 0.941], ["Te", "2i", 0.2455, 0.6935, 0.3905], ["Te", "2i", 0.292, 0.9578, 0.8207]], "relaxed_in": "r²SCAN+rVV10", "starting_structure": "a calculated one from the Open Quantum Materials Database"}, "ground_state": {"method": "r²SCAN+rVV10", "program": "our DFT code", "energy_above_hull_meV_per_atom": 37, "magnetic_order": "none"}, "notes_on_the_results": {"notes": ["Part of Y 4d lies far down, among the s bands, which pull its lower mark down to −9.1 eV, and can pull its centre too, which comes out at −2.75 eV, so neither is given as a value."]}, "run_times": {"this_property": ["Our DFT code, r²SCAN+rVV10 single point with density of states (8 atoms, 105 k-points, 780-point k-mesh for the density of states): 83 s on 16 vCPUs (Intel Xeon)."]}}